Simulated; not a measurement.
{"formula": "Y3ScGa2", "space_group": "Ibam", "property": "magnetic moments under pressure", "method": {"name": "r²SCAN, from cells of slightly less and more volume with the shape and atoms relaxed, at 0 K", "program": "dft", "known_error": "In our tests of r²SCAN on three strongly magnetic metals, the net moment's fall with pressure was within 12% of the measured one in two of them, but three times too small in YFe₂, and in 29 crystals whose d ln m/d ln V was 1 or more, another meta-GGA found no magnetic order in half, and typically differed by a factor of two in the rest."}, "notes": ["The remaining notes are on the crystal's structure and ground state.", "r²SCAN can give a metal moments that are too large, or that the real one lacks, and can choose the wrong order."], "structure": {"cell": {"a": 6.253, "b": 15.656, "c": 6.23}, "sites": [["Y", "4a", 0, 0, 0.25], ["Y", "8j", 0.2414, 0.3193, 0], ["Sc", "4b", 0.5, 0, 0.25], ["Ga", "8j", 0.2404, 0.6279, 0]], "relaxed_in": "r²SCAN", "starting_structure": "a calculated one from the Alexandria database"}, "values": {"log_moment_slope_with_log_volume": 0.12, "hydrostatic_bulk_modulus_GPa": 59.7}, "ground_state": {"method": "r²SCAN", "program": "dft", "energy_above_hull_meV_per_atom": 64, "magnetic_order": "ferromagnetic"}, "notes_on_the_results": {"notes": ["With 2% less and more volume (steps of 0.02 in ln V), and the shape and atoms relaxed, in the same magnetic order, the pressure changes by +1.24 and −1.15 GPa, which is a bulk modulus of 59.7 GPa. Each 1% of volume changes a by 0.40%, b by 0.22% and c by 0.38%.", "The integral of the spin density's size, which is 0.44 μB per atom, changes by −0.25% when squeezed and by +0.25% when stretched, so d ln m/d ln V is 0.12. The net moment changes by +0.003 and −0.004 μB per formula unit."]}, "run_times": {"this_property": ["r²SCAN relaxation in a fixed cell, 6 runs (12 atoms, 288 k-points, spin-polarised): from 52 s (3 steps) to 98 s (4 steps) on 16 vCPUs (Intel Xeon), summing to 7.6 min."]}}